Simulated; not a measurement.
{"formula": "Tl5NbS4Cl2", "space_group": "Amm2", "property": "electric field gradients and quadrupole couplings", "method": {"name": "r²SCAN+rVV10", "program": "dft", "known_error": "In our tests on 74 crystals, 83 quadrupole couplings of various elements lay typically 10% from the measured ones, and within 25% four times in five, though small ones can be far off."}, "notes": ["The gradients are for atoms at rest. Vzz is the tensor's principal value of largest size. A coupling is the size of eQVzz/h, for the isotope's tabulated quadrupole moment Q (Stone, IAEA, INDC(NDS)-0833, 2021). A site's number counts its element's sites in the structure's order.", "Spin–orbit coupling is left out, which can move the gradients at and beside Tl. In our tests it moved some heavy elements' by next to nothing, and Bi's in Bi₂Se₃ by over half.", "We haven't compared a gradient at Tl1 and Tl2 with measurement, so the known error doesn't cover it.", "The remaining notes are on the crystal's structure and ground state.", "The gap in r²SCAN+rVV10 is typically 20 to 30% too narrow, by our tests.", "With spin–orbit coupling a gap in r²SCAN+rVV10 is usually too narrow, so it needn't be nearer the real one than the gap without."], "caution": "Some of these results are doubtful; see the notes after them.", "values": {"sites": {"Tl1": {"Vzz_1e21_V_per_m2": -7.33, "asymmetry": 0.55}, "Tl2": {"Vzz_1e21_V_per_m2": -5.99, "asymmetry": 0.85}, "Nb": {"Vzz_1e21_V_per_m2": 0.79, "asymmetry": 0.19, "isotope": "93Nb", "quadrupole_coupling_size_MHz": 6.13, "highest_NQR_line_MHz": 1.02}, "S1": {"Vzz_1e21_V_per_m2": 1.71, "asymmetry": 0.81, "isotope": "33S", "quadrupole_coupling_size_MHz": 2.87, "highest_NQR_line_MHz": 1.58}, "S2": {"Vzz_1e21_V_per_m2": -2.46, "asymmetry": 0.84, "isotope": "33S", "quadrupole_coupling_size_MHz": 4.13, "highest_NQR_line_MHz": 2.3}, "Cl": {"Vzz_1e21_V_per_m2": -2.81, "asymmetry": 0.38, "Vzz_axis": "at 83° to its shortest bond (to Tl)", "isotope": "35Cl", "quadrupole_coupling_size_MHz": 5.55, "highest_NQR_line_MHz": 2.84}}}, "structure": {"cell": {"a": 9.764, "b": 9.772, "c": 7.682}, "sites": [["Tl", "2a", 0, 0, 0], ["Tl", "8f", 0.2571, 0.1926, 0.4383], ["Nb", "2b", 0.5, 0, 0.8949], ["S", "4c", 0.3064, 0, 0.0615], ["S", "4e", 0.5, 0.1919, 0.7274], ["Cl", "4d", 0, 0.2121, 0.7103]], "relaxed_in": "r²SCAN+rVV10", "starting_structure": "a calculated one from the Alexandria database"}, "ground_state": {"method": "r²SCAN+rVV10", "program": "dft", "energy_above_hull_meV_per_atom": 50, "magnetic_order": "none"}, "notes_on_the_results": {"notes": ["By Löwdin's projections, Cl's p orbital along the axis of Vzz holds 1.86 electrons, and the two across it 1.79 each on average. These counts move charge from anions to cations, so they compare only between sites with like neighbours, and to about 0.03 electron. In our tests an imbalance of under 0.2 electron followed the gradient poorly.", "Where the asymmetry is near 1, Vzz's sign and axis say little."]}, "run_times": {"this_property": ["r²SCAN+rVV10 single point with electric field gradients (12 atoms, 108 k-points): 50 s on 4 vCPUs (Intel Xeon).", "r²SCAN+rVV10 single point (12 atoms, 108 k-points): 61 s on 4 vCPUs (Intel Xeon).", "Together these used 7.4 vCPU-minutes."]}}